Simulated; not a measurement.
{"formula": "Y4Al2O9", "space_group": "P2_1/c", "property": "relaxed structure and formation energy", "method": {"name": "r²SCAN", "program": "dft", "known_error": "On oxides and halides in our tests, it missed measured formation enthalpies by 0.07 eV per atom and volumes by 1% on average. Its competing phases and elements may have used one too. Put on one zero, their energies agreed within 0.13 meV per atom in nine of ten, but about one magnetic run in fifty ended in another state."}, "notes": ["A learned potential took the relaxation's first steps, and DFT finished it. No distortion of lower symmetry was looked for, except any that an order of spins or orbitals brings, so the crystal may be unstable against one.", "The hull is built from a list of measured and predicted phases of these elements, in the same method. Most of those were relaxed by a learned potential and then loosely by DFT, which in a few left the potential's cell as it was.", "In our tests the cohesive energies of 22 transition metals missed by 0.4 eV per atom on average, and a compound carries its elements' errors in proportion.", "A label such as Y1 counts that element's sites, in the structure's order.", "The formation energy is relative to hcp Y (ferromagnetic in r²SCAN, unlike the real metal; the moments lower that metal by about 40 meV per Y atom), fcc Al and O₂ molecules.", "The gap in r²SCAN is typically 20 to 30% too narrow, by our tests."], "structure": {"cell": {"a": 7.347, "b": 10.415, "c": 11.135, "beta": 108.35}, "sites": [["Y", "4e", 0.0852, 0.117, 0.4117], ["Y", "4e", 0.2321, 0.6118, 0.7131], ["Y", "4e", 0.2764, 0.0941, 0.8051], ["Y", "4e", 0.4092, 0.6326, 0.0587], ["Al", "4e", 0.0883, 0.6801, 0.3842], ["Al", "4e", 0.4551, 0.1748, 0.1243], ["O", "4e", 0.0258, 0.5244, 0.3293], ["O", "4e", 0.0332, 0.2286, 0.7477], ["O", "4e", 0.1134, 0.7366, 0.5366], ["O", "4e", 0.1891, 0.0033, 0.6064], ["O", "4e", 0.3185, 0.7228, 0.3824], ["O", "4e", 0.3218, 0.2366, 0.9779], ["O", "4e", 0.3334, 0.0002, 0.3911], ["O", "4e", 0.4329, 0.0104, 0.1414], ["O", "4e", 0.4759, 0.2418, 0.7659]], "relaxed_in": "r²SCAN", "before_relaxation": {"source": "a calculated one from the Materials Project", "space_group": "P2_1/c", "cell": {"a": 7.42, "b": 10.528, "c": 11.245, "beta": 108.34}, "sites": [["Y", "4e", 0.0849, 0.1182, 0.4122], ["Y", "4e", 0.2325, 0.6098, 0.7132], ["Y", "4e", 0.2756, 0.0946, 0.8043], ["Y", "4e", 0.4084, 0.6314, 0.0593], ["Al", "4e", 0.09, 0.6809, 0.3843], ["Al", "4e", 0.456, 0.1757, 0.1247], ["O", "4e", 0.0274, 0.5255, 0.3294], ["O", "4e", 0.0324, 0.228, 0.7474], ["O", "4e", 0.1143, 0.7352, 0.5371], ["O", "4e", 0.1883, 0.0031, 0.6059], ["O", "4e", 0.3194, 0.7265, 0.383], ["O", "4e", 0.3197, 0.235, 0.9783], ["O", "4e", 0.3327, 0.0017, 0.3914], ["O", "4e", 0.4363, 0.0116, 0.144], ["O", "4e", 0.4765, 0.2413, 0.7664]]}}, "values": {"formation_energy_eV_per_atom": -3.694, "energy_above_hull_meV_per_atom": 22, "cohesive_energy_eV_per_atom": 6.98, "band_gap_eV": 5.15, "gap_is_direct": false, "least_direct_gap_eV": 5.23, "density_g_per_cm3": 4.55, "volume_Å3_per_atom": 13.48, "magnetic_order": "none", "dimensions_of_bonding": 3, "is_polar": false, "nearest_neighbours_Å": {"Al–O": 1.74, "Y–O": 2.2}, "neighbours": {"Y1": "7 O (6 at 2.25 to 2.38 and 1 at 2.72 Å)", "Y2 and Y4": "7 O at 2.22 to 2.54 Å [more O from 3.42 Å]", "Y3": "6 O at 2.20 to 2.37 Å [YO₆ octahedron, angles 74 to 115°]", "Al1 and Al2": "4 O at 1.74 to 1.76 Å [AlO₄, with angles of 95 to 126°]", "O1": "1 Al at 1.74 Å and 3 Y (1 at 2.29, 1 at 2.30 and 1 at 2.72 Å)", "O2, O3, O6 and O9": "1 Al at 1.74 to 1.76 Å and 3 Y at 2.20 to 2.54 Å", "O4": "4 Y (1 at 2.30, 2 at 2.33 and 1 at 2.38 Å)", "O5": "2 Al at 1.76 Å (149° apart) and 2 Y at 2.40 and 2.48 Å", "O7": "4 Y (1 at 2.22, 1 at 2.25 and 2 at 2.26 Å)", "O8": "1 Al at 1.74 Å and 2 Y at 2.27 and 2.30 Å"}, "shortest_distances_of_other_pairs_Å": {"Y–Al": 3.2, "Al–Al": 3.39, "Y–Y": 3.5}, "lowest_mixture_of_other_formulas": [{"formula": "YAlO3", "space_group": "Pnma", "share_of_atoms": 0.667, "formation_energy_eV_per_atom": -3.638, "structure_is_from": "the Materials Project"}, {"formula": "Y2O3", "space_group": "Ia-3", "share_of_atoms": 0.333, "formation_energy_eV_per_atom": -3.871, "structure_is_from": "the Materials Project"}], "energy_above_that_mixture_meV_per_atom": 22}, "measured": ["Measured: density 4.497 g/cm³ (ceramic, 99.5% dense, spark plasma sintered at 1800 C, Archimedes).", "Measured: volume 13.60 Å³/atom (293 K, diffraction)."], "notes_on_the_results": {"notes": ["Through its 6 to 7 O, each Y shares edges with 5 to 8 Y and 0 to 2 Al, and corners with 1 to 2 Y and 1 to 5 Al. Through its 4 O, Al1 shares edges with 3 Y, and corners with 5 Y and 1 Al (Al–O–Al 149°). Through its 4 O, Al2 shares edges with 2 Y, and corners with 6 Y and 1 Al (Al–O–Al 149°).", "Another structure of this formula, a measured one (COD 1559450) in space group P2_1/c too, lies 2 meV per atom below the crystal, which counts as a tie, and has nearly the same volume.", "No moments survive from a start with parallel spins.", "The band gap is indirect, from a point near k = (0.37, 0.03, −0.54) to Γ. The least direct gap lies at Γ. Here k is in the reciprocal axes of the conventional cell."]}, "run_times": {"relaxation_and_ground_state": ["The learned potential PET-MAD, first guess at the structure, which DFT may not use (60 atoms): 17 s on 4 vCPUs (Intel Xeon).", "r²SCAN single point, 2 runs (60 atoms): 18 s (12 k-points, spin-polarised) and 26 s (48 k-points) on 16 vCPUs (AMD EPYC).", "r²SCAN relaxation (60 atoms, 12 k-points, 5 steps): 16 s on 16 vCPUs (AMD EPYC).", "r²SCAN single point with band energies, 3 runs (60 atoms, 12 k-points): from 15 s (bands at 20 k-points) to 43 s (bands at 63 k-points) on 16 vCPUs (AMD EPYC), summing to 75 s.", "Together these used 37 vCPU-minutes."]}}